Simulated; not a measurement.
{"formula": "SrLa2Pd4Ge4", "space_group": "Immm", "property": "Bader charges", "method": {"name": "r²SCAN, with Bader's analysis of the density", "program": "our DFT code", "known_error": "In our tests on over 100 crystals, our DFT code's and VASP's mean charges of an element differed by 0.01 e in the median, and by about 0.3 e at most, in perchlorates, where our DFT code's match a calculation with all the electrons."}, "notes": ["Sites are numbered by element in the order of the structure's list, and are given only where an element's atoms differ by 0.05 e or more.", "A Bader charge is not an oxidation state: in a salt it's usually smaller, and in an alloy it also counts how the atoms share the space.", "Our own script averages the atoms' charges, and gives any maximum of the density on a bond between two like atoms of a non-metal or metalloid to those atoms.", "Electrons between the atoms, as in an electride, count as an atom's unless the density has a maximum there."], "structure": {"cell": {"a": 4.301, "b": 4.372, "c": 25.241}, "sites": [["Sr", "2a", 0, 0, 0], ["La", "4j", 0.5, 0, 0.3522], ["Pd", "4i", 0, 0, 0.2491], ["Pd", "4j", 0.5, 0, 0.099], ["Ge", "4i", 0, 0, 0.4503], ["Ge", "4j", 0.5, 0, 0.1978]], "relaxed_in": "r²SCAN", "starting_structure": "a calculated one from the Open Quantum Materials Database"}, "values": {"mean_charges_e": {"Sr": 1.4, "La": 1.61, "Pd": -0.77, "Ge": -0.39}, "charges_of_unlike_sites_e": {"Pd1": -0.62, "Pd2": -0.92, "Ge1": -0.66, "Ge2": -0.12}, "mean_basin_volumes_Å3": {"Sr": 18.6, "La": 22.3, "Pd": 22.2, "Ge": 21.4}}, "ground_state": {"method": "r²SCAN", "program": "our DFT code", "energy_above_hull_meV_per_atom": 15, "magnetic_order": "none"}, "run_times": {"this_property": ["Our DFT code, r²SCAN single point with Bader charges (11 atoms, 400 k-points): 64 s on 4 vCPUs (AMD EPYC)."]}}